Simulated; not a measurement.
{"film": "amorphous In–Ga oxide (In:Ga = 2:1)", "defect": "one added H", "method": "Plane-wave PAW DFT in VASP 6.6.1, with the potentials In_d, Ga_d_GW, Zn, O and H, at 450 eV, in a periodic amorphous cell of about 72 metal atoms, made self-consistent at the one k-point (¼, ¼, ¼). Each run begins with a rough one in PBEsol, which in a charged cell gives a BRMIX warning, as it starts from neutral atoms. Every run is a single point at a structure that r²SCAN relaxed in our DFT code, in a cell that a learned potential had quenched. A defect's structure is a minimum from a search about one site. It needn't be the lowest there, nor its charge the stable one. The cell has one defect for about 100 O, and a uniform background cancels any charge. Its O are matched to the perfect film's by the least movement, which also names any vacant site, and a distance from the defect is from the nearest of that site and its H. r²SCAN and LAK are meta-GGAs, and HSE06 is a screened hybrid. A shift is a core electron's binding energy, as XPS sees it, less its element's mean in the perfect cell. An initial-state shift has no hole, and is that of the depth of r²SCAN's 1s level, for the metals too. A shift with the hole comes from the cost in total energy of taking an electron from one atom's O 1s, In 3d, Ga 2p or Zn 2p shell and out of the cell, while the valence electrons relax, without spin, and the atoms and the other core electrons are held. That cost less the 1s level's depth is set against its mean over eight O, or two atoms of that metal, drawn at random from the perfect cell, and the difference is added to the initial-state shift. A defect's cell is aligned with the perfect one on the levels of the half of the atoms that lie furthest from the defect. The atoms described are any hydroxyl's O, the nearest metal to any H on metal and, where electrons are trapped, the nearby metal or pair of metals whose spheres gain most s electrons in r²SCAN. Beside an H, those must also match the metals that hold the electrons in our DFT code. If that leaves no O or no metal, the most changed one is added, which is that within 4 Å whose 1s level the defect moves most, up or down. In, Ga and Zn count as bonded to O within 2.65, 2.35 and 2.5 Å, and to H within 2.45, 2.2 and 2.25, and H to O within 1.3.", "film's_making": "The film is modelled by 8 cubic, periodic and stoichiometric cells of 180 atoms, with no surface and no hydrogen of their own. A learned potential cooled each from a melt, at 10 K/ps from 1,900 to 700 K, at no pressure. r²SCAN relaxed the cells to zero pressure, though a cube keeps a shear stress of about 1 GPa, and aged them: it put a vacancy (neutral, and +2) or a proton at each O, or a hydride beside each metal atom, relaxed, undid that and relaxed again, and kept any form that was over 0.04 eV lower with no O–O or metal–metal bond. A wider search can still find lower ones. A sputtered or ALD film isn't made so, and its structure may differ.", "known_errors": "An initial-state shift can have the wrong sign beside a defect: in our first 450 or so defects, r²SCAN's hole added 0.4 to 1.0 eV at a hydroxyl, and took 0.3 to 1.0 eV from a metal with trapped electrons, 0.2 ± 0.1 from a hydride's metal and 0.1 ± 0.2 from an O beside a vacancy. Beside a charged defect that was alone, with no free carriers, the shifts would be roughly 0.2 eV higher for each positive charge and lower for each negative one, which can be 100% of them, and that isn't added. The few drawn atoms leave the zero of the shifts with a hole unsure by about 0.04 eV, or 8% of a shift of 0.5 eV. In five defects' cells, a cutoff of 600 eV or four k-points moved r²SCAN's shifts by at most 0.01 eV, or 2% of their mean size. Between gases, such shifts were within about 5% of those of PySCF with all electrons, though each metal had only two or three gases. No larger cell was tried, and no second code has repeated a film.", "lab_check": "Against hydroxyls' measured O 1s shifts in eight crystalline hydroxides and oxyhydroxides, r²SCAN's were 14% (0.16 eV) off on average, mostly too small, which passes our bar of 25%. LAK's and HSE06's were 12% off. In amorphous InGaZnO₄, ZnGa₂O₄ and ZnAl₂O₄, seven separations of O 1s from a metal's line, less the same in that metal's own oxide, were 92% (0.23 eV) off in r²SCAN, which misses that bar, though the sources themselves scatter by 0.1 to 0.3 eV. The shifts of metal–metal bonds in GaSe and InSe had the right sign and were 33% too small, but are too few for a test. No shift at a vacancy or a hydride was checked.", "series": "XPS shifts: added H atoms in amorphous In–Ga oxide (In:Ga = 2:1)", "cell": {"name": "cell 2, site 101", "atoms_with_no_defect": "In48 Ga24 O108", "side_Å": 13.15, "film's_density_g/cm³": 6.44}, "charge": "+1", "hydrogen_is": "a hydroxyl", "atoms_within_4_Å_of_the_defect_or_described_below,_by_their_numbers_in_this_cell,_xyz_in_Å": "H 180: 0.00 0.00 0.00; O 77: -0.77 0.20 0.57; O 179: 1.50 -1.33 -1.01; In 35: -2.29 0.68 -0.92; In 20: -0.56 -1.31 2.19; O 101: -1.18 -0.45 -2.33; O 174: 1.45 1.38 -2.01; In 45: -0.75 2.54 1.12; O 121: -1.12 2.50 -0.94; O 168: 0.87 0.35 2.75; O 165: 0.62 -2.85 1.13; In 6: 0.14 -1.98 -2.52; Ga 50: 2.31 -2.42 0.29; O 167: 1.21 3.15 0.59; In 14: 3.14 -0.04 -1.45; O 118: 3.40 0.92 0.44; Ga 60: 1.22 3.09 -1.31; In 31: 2.37 1.80 1.99; O 80: -2.11 -2.67 1.16; O 146: -3.70 -0.87 -0.99; O 131: -3.54 1.55 0.75; O 98: -1.58 2.23 2.92", "atoms": [{"line": "O 1s of atom 77", "is": "a hydroxyl's O", "neighbours_(and_how_many_O_each_metal_has)": "In at 2.19 Å (6 O), In at 2.23 Å (6 O), In at 2.40 Å (5 O); H at 0.980 Å", "from_the_defect_Å": 0.98, "in_the_perfect_film": "In at 2.08 Å (6 O), In at 2.11 Å (6 O), In at 2.14 Å (5 O), In at 2.32 Å (6 O)", "moved_from_there_Å": 0.76, "initial-state_shift_in_r²SCAN_eV": 1.01, "of_which_the_change_from_the_perfect_film_eV": 1.23, "shift_with_the_hole_eV": {"r²SCAN": 1.67, "LAK": 1.81, "HSE06": 1.69}}, {"line": "In 3d of atom 35", "is": "the most changed metal within 4 Å", "neighbours": "O at 2.09, 2.12, 2.17, 2.18, 2.19 and 2.26 Å; nearest metal Ga at 2.87 Å", "from_the_defect_Å": 2.56, "in_the_perfect_film": "O at 2.08, 2.11, 2.14, 2.17, 2.18 and 2.30 Å; nearest metal Ga at 2.85 Å", "moved_from_there_Å": 0.09, "initial-state_shift_in_r²SCAN_eV": -0.27, "of_which_the_change_from_the_perfect_film_eV": 0.31, "shift_with_the_hole_eV": {"r²SCAN": -0.21, "LAK": -0.21, "HSE06": -0.22}}], "other_atoms_within_4_Å": {"columns": "the atom (and its neighbours), its distance from the defect in Å, its initial-state shift in r²SCAN, and the change in that from the perfect film, in eV", "rows": ["O 179 (In2Ga) 2.24 -0.19 0.17", "In 20 (6 O) 2.62 -0.06 0.17", "O 101 (In2Ga) 2.66 -0.40 -0.01", "O 174 (InGa2) 2.83 0.12 0.05", "In 45 (5 O) 2.88 0.68 0.23", "O 121 (In3, was In3Ga) 2.90 0.10 0.00", "O 168 (In4, was In5) 2.90 -0.31 -0.29", "O 165 (In3Ga) 3.13 -0.06 -0.05", "In 6 (5 O) 3.20 -0.30 0.02", "Ga 50 (5 O) 3.36 -0.19 0.01", "O 167 (In3Ga) 3.43 0.67 0.10", "In 14 (6 O) 3.45 -0.28 0.05", "O 118 (In4) 3.55 -0.27 -0.01", "Ga 60 (4 O, was 5 O) 3.57 0.49 0.06", "In 31 (6 O) 3.58 -0.19 0.07", "O 80 (In3Ga) 3.59 0.11 0.03", "O 146 (In2Ga) 3.93 -0.51 0.12", "O 131 (In2Ga, was In3Ga) 3.94 0.63 0.39", "O 98 (In4) 4.00 0.27 0.32"]}, "initial-state_shifts_in_r²SCAN_of_the_cell's_107_O_other_than_a_hydroxyl's": {"mean_change_from_the_perfect_film_of_the_12_within_4_Å_eV": 0.07, "greatest_eV": {"here": 0.89, "at_the_same_sites_in_the_perfect_film": 0.73}, "number_over_+0.8_eV": {"here": 1, "at_the_same_sites_in_the_perfect_film": 0}}, "rough_addition_to_the_shifts_beside_the_defect_if_it_were_alone,_with_no_background_or_free_carriers,_as_a_point_charge_in_the_film's_calculated_static_permittivity_eV": 0.17, "mean_seconds_for_one_hole_on_16_vCPUs,_with_the_last_two_starting_from_r²SCAN's_orbitals": {"the start in PBEsol": 278, "r²SCAN": 432, "LAK": 546, "HSE06": 3021}, "run_times": ["r²SCAN ground state, with core levels and field gradients, in VASP, 2 runs (180 to 181 atoms): 723 to 943 s each on 16 vCPUs (AMD EPYC, Intel Xeon).", "single points with a core hole in r²SCAN, then LAK, then HSE06, in VASP, 2 runs (181 atoms): 3,432 to 5,127 s each on 16 vCPUs (AMD EPYC, Intel Xeon).", "LAK ground state, with core levels and field gradients, in VASP (181 atoms): 931 s on 16 vCPUs (AMD EPYC).", "HSE06 ground state, with core levels and field gradients, in VASP (181 atoms): 3,984 s on 16 vCPUs (Intel Xeon)."]}